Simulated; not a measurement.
{"formula": "Ba5In2Al3Sn", "space_group": "P-6m2", "property": "Mössbauer parameters", "of": {"nucleus": "119Sn"}, "method": {"name": "r²SCAN", "program": "dft", "known_error": "In our tests its isomer shifts missed 27 measured ones by 0.12 mm/s on average, and its splittings were typically a quarter off, and too large for tin(II)."}, "notes": ["The parameters are for atoms at rest. Velocities are for the γ ray of 23.87 keV. The splitting has the sign of eQVzz, for the excited level's tabulated quadrupole moment Q of −132 mb (Stone, IAEA, INDC(NDS)-0833, 2021).", "The isomer shift is against CaSnO₃ or SnO₂, from the density at the nucleus by a straight line that is fitted to the measured shifts of 27 sites. How well it ranks similar crystals hasn't been tested.", "Spin–orbit coupling is left out, which can move the gradients at and beside In and Sn. In our tests it moved some heavy elements' by next to nothing, and Bi's in Bi₂Se₃ by over half."], "structure": {"cell": {"a": 6.16, "c": 11.341}, "sites": [["Ba", "1a", 0, 0, 0], ["Ba", "2h", "1/3", "2/3", 0.3281], ["Ba", "2i", "2/3", "1/3", 0.199], ["In", "2g", 0, 0, 0.3188], ["Al", "3k", 0.8158, 0.1842, 0.5], ["Sn", "1c", "1/3", "2/3", 0]], "relaxed_in": "r²SCAN", "starting_structure": "a calculated one, made by putting other elements into a structure from the Materials Project or the Crystallography Open Database and relaxing it with the learned potential PET-OMat"}, "values": {"sites": {"Sn": {"isomer_shift_mm_per_s": 1.98, "quadrupole_splitting_mm_per_s": -0.21, "Vzz_1e21_V_per_m2": 2.48, "asymmetry": 0, "Vzz_axis": "along c (towards a neighbouring Ba)"}}}, "ground_state": {"method": "r²SCAN", "program": "dft", "energy_above_hull_meV_per_atom": 0, "magnetic_order": "none"}, "notes_on_the_results": {"notes": ["At Sn, a coarser mesh of k-points changes the quadrupole splitting by 0.03 mm/s.", "By Löwdin's projections, Sn's valence shell holds 1.43 s and 3.15 p electrons, of which the p orbital along the axis of Vzz holds 1.01 electrons, and the two across it 1.07 each on average. These counts move charge from anions to cations, so they compare only between sites with like neighbours, and to about 0.03 electron. In our tests an imbalance of under 0.2 electron followed the gradient poorly. In a few test crystals an s electron was worth about +3.6 mm/s of shift, and a p electron −0.4."]}, "run_times": {"this_property": ["r²SCAN single point with electric field gradients (11 atoms, 726 k-points): 20 s on 16 vCPUs (Intel Xeon).", "r²SCAN single point with electric field gradients (11 atoms, 320 k-points): 41 s on 4 vCPUs (AMD EPYC).", "r²SCAN single point (11 atoms, 320 k-points): 46 s on 4 vCPUs (AMD EPYC).", "Together these used 11 vCPU-minutes."]}}